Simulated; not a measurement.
{"film": "amorphous In–Ga oxide (In:Ga = 1:1)", "defect": "none", "method": "Plane-wave PAW DFT in VASP 6.6.1, with the potentials In_d, Ga_d_GW, Zn, O and H, at 450 eV, in a periodic amorphous cell of about 72 metal atoms, made self-consistent at the one k-point (¼, ¼, ¼). Each run begins with a rough one in PBEsol, which in a charged cell gives a BRMIX warning, as it starts from neutral atoms. Every run is a single point at a structure that r²SCAN relaxed in our DFT code, in a cell that a learned potential had quenched. The O K edge is the absorption of X-rays by one O's 1s electron, in the dipole approximation, as the mean of three polarisations. The cell is made self-consistent, without spin, with a whole 1s electron or half of one taken from that O and from the cell, in the meta-GGA r²SCAN or LAK. With that density held, the empty levels are found at four special k-points. A line's energy is its level, plus the cost in total energy of the whole hole in the same functional, plus one constant for each method, which puts crystalline ZnO's highest peak at 537.6 eV, the median of seven published spectra, which span 1.1 eV. Lines are Gaussians, 1 eV wide at half height, and there are no vibrations or excitations of a second electron. Everything is for 528 to 548 eV. The edge is where the cross-section first reaches 0.25 Mb, the mean energy is weighted by it, and a peak is a maximum that stands out by 3% of the highest. An initial-state shift is the depth of r²SCAN's 1s level with no hole, less the mean in the perfect cell. The O were drawn at random. In, Ga and Zn count as bonded to O within 2.65, 2.35 and 2.5 Å, and to H within 2.45, 2.2 and 2.25, and H to O within 1.3.", "film's_making": "The film is modelled by 8 cubic, periodic and stoichiometric cells of 180 atoms, with no surface and no hydrogen of their own. A learned potential cooled each from a melt, at 10 K/ps from 1,900 to 700 K, at no pressure. r²SCAN relaxed the cells to zero pressure, though a cube keeps a shear stress of about 1 GPa, and aged them: it put a vacancy (neutral, and +2) or a proton at each O, or a hydride beside each metal atom, relaxed, undid that and relaxed again, and kept any form that was over 0.04 eV lower with no O–O or metal–metal bond. A wider search can still find lower ones. A sputtered or ALD film isn't made so, and its structure may differ.", "known_errors": "At three sites in r²SCAN with a whole hole, a 3×3×3 mesh in place of the four k-points changed the cross-section by 1% on average, and moved the edge and peaks by at most 0.1 eV, though a faint peak can come or go. No larger cell was tried, and no second code has repeated a spectrum.", "lab_check": "Six measured peaks of crystalline β-Ga₂O₃, In₂O₃ and Mg(OH)₂ were compared with our nearest ones. On the scale that we had fixed beforehand, from the highest peaks of ZnO and MgO, r²SCAN's with a whole hole were 1.0 eV off on average, or 30% of the peaks' spacing, which misses our bar of 15%. That matched different peaks of MgO, so after seeing the spectra we set the scale here on ZnO alone. On it the miss is 0.5 eV (15%) with a whole hole in either functional, which is no fresh test. Half a hole does as well on the oxides, but gives no separate first peak in the hydroxide. The heights weren't checked, and we found no measured spectrum of a film like these or of a defect.", "series": "O K edges: perfect cells of amorphous In–Ga oxide (In:Ga = 1:1)", "cell": {"name": "cell 5", "atoms": "In36 Ga36 O108", "side_Å": 13.21, "film's_density_g/cm³": 6.02}, "atoms": [{"O": "atom 80", "neighbours_(and_how_many_O_each_metal_has)": "In at 2.04 Å (5 O), In at 2.10 Å (6 O), In at 2.11 Å (6 O)", "initial-state_shift_in_r²SCAN_eV": -1.2, "cross-section_in_Mb_at_every_0.5_eV_from_528_eV": {"r²SCAN, whole hole": "0.00 0.00 0.00 0.01 0.02 0.05 0.11 0.22 0.37 0.58 0.78 0.79 0.61 0.50 0.50 0.54 0.67 0.81 0.92 1.04 1.09 1.01 0.81 0.69 0.65 0.55 0.43 0.37 0.36 0.33 0.28 0.24 0.24 0.25 0.27 0.30 0.32 0.32 0.29 0.29 0.31"}, "peaks_in_eV_(and_Mb)": {"r²SCAN, whole hole": "533.2 (0.81), 538.0 (1.09), 546.2 (0.33)", "r²SCAN, half a hole": "533.1 (0.79), 538.2 (1.38)", "LAK, whole hole": "533.3 (0.79), 537.9 (1.05), 546.1 (0.33)"}, "edge_eV": {"r²SCAN, whole hole": 531.62, "r²SCAN, half a hole": 531.48, "LAK, whole hole": 531.63}, "mean_energy_eV": {"r²SCAN, whole hole": 538.35, "r²SCAN, half a hole": 538.61, "LAK, whole hole": 538.35}}, {"O": "atom 113", "neighbours_(and_how_many_O_each_metal_has)": "Ga at 1.81 Å (4 O), In at 2.07 Å (6 O), In at 2.17 Å (5 O)", "initial-state_shift_in_r²SCAN_eV": -0.41, "cross-section_in_Mb_at_every_0.5_eV_from_528_eV": {"r²SCAN, whole hole": "0.00 0.00 0.00 0.00 0.00 0.01 0.04 0.11 0.27 0.54 0.78 0.82 0.76 0.82 0.89 0.87 0.82 0.74 0.69 0.65 0.60 0.62 0.65 0.56 0.49 0.50 0.54 0.58 0.57 0.52 0.43 0.37 0.32 0.32 0.32 0.31 0.32 0.34 0.35 0.34 0.33"}, "peaks_in_eV_(and_Mb)": {"r²SCAN, whole hole": "533.3 (0.84), 535.0 (0.89), 538.9 (0.65), 541.7 (0.58)", "r²SCAN, half a hole": "535.5 (1.03), 538.6 (0.85), 541.8 (0.73)", "LAK, whole hole": "533.3 (0.82), 535.0 (0.90), 538.9 (0.62), 541.8 (0.56)"}, "edge_eV": {"r²SCAN, whole hole": 531.94, "r²SCAN, half a hole": 531.87, "LAK, whole hole": 531.91}, "mean_energy_eV": {"r²SCAN, whole hole": 538.6, "r²SCAN, half a hole": 538.89, "LAK, whole hole": 538.56}}, {"O": "atom 164", "neighbours_(and_how_many_O_each_metal_has)": "Ga at 1.83 Å (4 O), Ga at 2.01 Å (6 O), In at 2.11 Å (5 O)", "initial-state_shift_in_r²SCAN_eV": -0.26, "cross-section_in_Mb_at_every_0.5_eV_from_528_eV": {"r²SCAN, whole hole": "0.00 0.00 0.00 0.00 0.00 0.02 0.07 0.16 0.31 0.54 0.75 0.80 0.77 0.76 0.80 0.83 0.72 0.63 0.73 0.90 0.80 0.65 0.66 0.71 0.72 0.65 0.55 0.46 0.46 0.51 0.47 0.41 0.41 0.39 0.37 0.34 0.33 0.32 0.31 0.29 0.29"}, "peaks_in_eV_(and_Mb)": {"r²SCAN, whole hole": "533.4 (0.80), 535.4 (0.83), 537.6 (0.90), 539.8 (0.72), 542.5 (0.52)", "r²SCAN, half a hole": "535.4 (0.92), 537.4 (0.93), 539.9 (0.96), 542.1 (0.70)", "LAK, whole hole": "533.3 (0.78), 535.4 (0.82), 537.6 (0.87), 539.9 (0.69), 542.5 (0.52)"}, "edge_eV": {"r²SCAN, whole hole": 531.82, "r²SCAN, half a hole": 531.79, "LAK, whole hole": 531.78}, "mean_energy_eV": {"r²SCAN, whole hole": 538.64, "r²SCAN, half a hole": 538.98, "LAK, whole hole": 538.63}}, {"O": "atom 96", "neighbours_(and_how_many_O_each_metal_has)": "In at 2.13 Å (6 O), In at 2.14 Å (5 O), In at 2.16 Å (6 O)", "initial-state_shift_in_r²SCAN_eV": -0.35, "cross-section_in_Mb_at_every_0.5_eV_from_528_eV": {"r²SCAN, whole hole": "0.00 0.00 0.00 0.00 0.02 0.06 0.14 0.29 0.48 0.81 1.18 1.12 0.79 0.56 0.49 0.51 0.53 0.54 0.59 0.68 0.83 0.87 0.73 0.60 0.64 0.69 0.57 0.40 0.30 0.26 0.24 0.22 0.22 0.24 0.27 0.29 0.34 0.37 0.37 0.38 0.40"}, "peaks_in_eV_(and_Mb)": {"r²SCAN, whole hole": "533.2 (1.22), 538.3 (0.88), 540.4 (0.69)", "r²SCAN, half a hole": "533.3 (1.32), 538.2 (0.99), 540.2 (0.97)", "LAK, whole hole": "533.1 (1.16), 538.3 (0.81), 540.4 (0.66)"}, "edge_eV": {"r²SCAN, whole hole": 531.38, "r²SCAN, half a hole": 531.21, "LAK, whole hole": 531.37}, "mean_energy_eV": {"r²SCAN, whole hole": 538.14, "r²SCAN, half a hole": 538.23, "LAK, whole hole": 538.16}}, {"O": "atom 126", "neighbours_(and_how_many_O_each_metal_has)": "Ga at 1.79 Å (4 O), In at 2.11 Å (5 O), In at 2.12 Å (6 O)", "initial-state_shift_in_r²SCAN_eV": -0.21, "cross-section_in_Mb_at_every_0.5_eV_from_528_eV": {"r²SCAN, whole hole": "0.00 0.00 0.00 0.00 0.00 0.01 0.04 0.12 0.28 0.57 0.86 1.06 1.07 0.86 0.64 0.59 0.62 0.68 0.70 0.66 0.66 0.68 0.66 0.61 0.55 0.52 0.53 0.55 0.52 0.49 0.49 0.44 0.35 0.28 0.27 0.27 0.27 0.29 0.31 0.33 0.33"}, "peaks_in_eV_(and_Mb)": {"r²SCAN, whole hole": "533.7 (1.09), 536.9 (0.71), 541.4 (0.55)", "r²SCAN, half a hole": "534.0 (1.15), 536.6 (0.80), 538.4 (0.85), 541.2 (0.72)", "LAK, whole hole": "533.6 (1.04), 536.8 (0.68), 538.5 (0.66), 541.4 (0.53)"}, "edge_eV": {"r²SCAN, whole hole": 531.93, "r²SCAN, half a hole": 531.9, "LAK, whole hole": 531.9}, "mean_energy_eV": {"r²SCAN, whole hole": 538.47, "r²SCAN, half a hole": 538.75, "LAK, whole hole": 538.43}}, {"O": "atom 74", "neighbours_(and_how_many_O_each_metal_has)": "Ga at 1.88 Å (4 O), Ga at 1.95 Å (5 O), In at 2.09 Å (5 O)", "initial-state_shift_in_r²SCAN_eV": 0.48, "cross-section_in_Mb_at_every_0.5_eV_from_528_eV": {"r²SCAN, whole hole": "0.00 0.00 0.00 0.00 0.00 0.00 0.02 0.07 0.17 0.35 0.59 0.94 1.31 1.29 0.97 0.75 0.67 0.63 0.52 0.49 0.57 0.58 0.56 0.54 0.57 0.63 0.60 0.57 0.56 0.52 0.44 0.39 0.40 0.40 0.40 0.39 0.38 0.38 0.39 0.43 0.48"}, "peaks_in_eV_(and_Mb)": {"r²SCAN, whole hole": "534.2 (1.36), 538.3 (0.58), 540.6 (0.63)", "r²SCAN, half a hole": "534.5 (1.34), 538.4 (0.68), 540.3 (0.73)", "LAK, whole hole": "534.1 (1.30), 538.3 (0.57), 540.6 (0.59)"}, "edge_eV": {"r²SCAN, whole hole": 532.24, "r²SCAN, half a hole": 532.14, "LAK, whole hole": 532.21}, "mean_energy_eV": {"r²SCAN, whole hole": 538.86, "r²SCAN, half a hole": 539.11, "LAK, whole hole": 538.84}}, {"O": "atom 115", "neighbours_(and_how_many_O_each_metal_has)": "Ga at 1.87 Å (4 O), Ga at 2.00 Å (5 O), In at 2.11 Å (4 O), In at 2.56 Å (5 O)", "initial-state_shift_in_r²SCAN_eV": 0.47, "cross-section_in_Mb_at_every_0.5_eV_from_528_eV": {"r²SCAN, whole hole": "0.00 0.00 0.00 0.00 0.00 0.01 0.07 0.20 0.33 0.47 0.61 0.71 0.81 0.84 0.75 0.71 0.73 0.73 0.70 0.67 0.73 0.84 0.95 0.87 0.77 0.72 0.61 0.54 0.51 0.43 0.36 0.35 0.35 0.30 0.27 0.28 0.28 0.30 0.30 0.30 0.32"}, "peaks_in_eV_(and_Mb)": {"r²SCAN, whole hole": "534.3 (0.85), 539.0 (0.95)", "r²SCAN, half a hole": "534.3 (0.78), 536.5 (0.82), 538.9 (1.09)", "LAK, whole hole": "534.3 (0.81), 539.0 (0.89)"}, "edge_eV": {"r²SCAN, whole hole": 531.7, "r²SCAN, half a hole": 531.63, "LAK, whole hole": 531.59}, "mean_energy_eV": {"r²SCAN, whole hole": 538.6, "r²SCAN, half a hole": 538.9, "LAK, whole hole": 538.59}}, {"O": "atom 140", "neighbours_(and_how_many_O_each_metal_has)": "Ga at 1.94 Å (5 O), Ga at 2.09 Å (6 O), In at 2.22 Å (5 O), In at 2.24 Å (6 O)", "initial-state_shift_in_r²SCAN_eV": 0.37, "cross-section_in_Mb_at_every_0.5_eV_from_528_eV": {"r²SCAN, whole hole": "0.00 0.00 0.00 0.00 0.00 0.00 0.02 0.08 0.18 0.33 0.54 0.79 0.92 0.98 1.02 1.08 1.11 0.97 0.86 0.82 0.76 0.70 0.64 0.58 0.58 0.57 0.50 0.46 0.44 0.40 0.36 0.32 0.33 0.35 0.34 0.33 0.33 0.32 0.30 0.29 0.28"}, "peaks_in_eV_(and_Mb)": {"r²SCAN, whole hole": "535.8 (1.12), 544.5 (0.35)", "r²SCAN, half a hole": "535.8 (1.29)", "LAK, whole hole": "535.7 (1.13)"}, "edge_eV": {"r²SCAN, whole hole": 532.24, "r²SCAN, half a hole": 532.15, "LAK, whole hole": 532.22}, "mean_energy_eV": {"r²SCAN, whole hole": 538.45, "r²SCAN, half a hole": 538.79, "LAK, whole hole": 538.44}}], "mean_spectrum_of_those_atoms": {"cross-section_in_Mb_at_every_0.5_eV_from_528_eV": {"r²SCAN, whole hole": "0.00 0.00 0.00 0.00 0.01 0.02 0.06 0.15 0.30 0.52 0.76 0.88 0.88 0.83 0.76 0.74 0.73 0.72 0.71 0.74 0.75 0.75 0.71 0.64 0.62 0.60 0.54 0.49 0.47 0.44 0.38 0.34 0.33 0.32 0.31 0.31 0.32 0.33 0.33 0.33 0.34", "r²SCAN, half a hole": "0.00 0.00 0.00 0.01 0.02 0.04 0.10 0.18 0.32 0.51 0.70 0.81 0.84 0.83 0.83 0.85 0.85 0.81 0.82 0.85 0.90 0.92 0.86 0.83 0.83 0.78 0.70 0.65 0.62 0.54 0.47 0.43 0.41 0.39 0.38 0.38 0.38 0.37 0.37 0.38 0.38", "LAK, whole hole": "0.00 0.00 0.00 0.00 0.01 0.02 0.07 0.17 0.31 0.53 0.75 0.86 0.85 0.80 0.75 0.74 0.72 0.69 0.68 0.71 0.72 0.71 0.67 0.61 0.59 0.58 0.53 0.48 0.46 0.44 0.38 0.34 0.32 0.31 0.31 0.31 0.32 0.32 0.32 0.33 0.34"}, "peaks_in_eV_(and_Mb)": {"r²SCAN, whole hole": "533.7 (0.89), 538.0 (0.75)", "r²SCAN, half a hole": "535.7 (0.85), 538.4 (0.92)", "LAK, whole hole": "533.7 (0.86), 537.9 (0.72)"}, "edge_eV": {"r²SCAN, whole hole": 531.85, "r²SCAN, half a hole": 531.78, "LAK, whole hole": 531.83}, "mean_energy_eV": {"r²SCAN, whole hole": 538.52, "r²SCAN, half a hole": 538.78, "LAK, whole hole": 538.5}}, "run_times": ["r²SCAN ground state, with core levels and field gradients, in VASP (180 atoms): 792 s on 16 vCPUs (Intel Xeon).", "r²SCAN single point with a core hole, and its absorption at that density, in VASP, 8 runs (180 atoms): 1,096 to 3,096 s each on 16 vCPUs (AMD EPYC).", "r²SCAN single point with half a core hole, and its absorption at that density, in VASP, 8 runs (180 atoms): 1,715 to 3,326 s each on 16 vCPUs (AMD EPYC, Intel Xeon).", "LAK single point with a core hole, and its absorption at that density, in VASP, 8 runs (180 atoms): 1,849 to 3,960 s each on 16 vCPUs (AMD EPYC, Intel Xeon).", "LAK ground state, with core levels and field gradients, in VASP (180 atoms): 625 s on 16 vCPUs (AMD EPYC)."]}